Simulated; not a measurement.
{"formula": "Ag2Pb2NpO6", "space_group": "C2/m", "property": "effective masses", "method": {"name": "r²SCAN without spin–orbit coupling or phonons, as the bare bands' conductivity masses, averaged over each edge's carriers at 300 K", "program": "The DFT code and BoltzTraP2 26.3.1"}, "notes": ["A carrier's mass is the harmonic mean over directions.", "The distance to the next band is the least at one k-point, among the states within 0.1 eV of the edge.", "A density-of-states mass is that of one band with both spins which would hold as many carriers.", "The moments are held in their order, which a real crystal may have lost at 300 K. Another order, even of nearly the same energy, can halve or double a heavy mass.", "Values are capped at 50 mₑ. A heavier mass is only rough, and the interpolation's noise can make it far too light.", "In reality an actinide's 5f bands are much changed by spin–orbit coupling and by correlation, which are left out, so the figures for any edge that is made of them are only a rough guide.", "Coordinates of k are in the reciprocal axes of the conventional cell.", "The remaining notes are on the crystal's structure and ground state.", "A partly filled 5f shell has several states in r²SCAN, and a calculation can end in one that is up to 0.1 eV per atom above the lowest, with another gap and another ranking of the magnetic orders.", "The ground state's moments on neptunium are the spins alone, without the orbital moments that spin–orbit coupling brings. The real moments on neptunium, and their order, may be quite different, or they may vanish.", "r²SCAN puts the filled 5f levels of neptunium too high and the empty ones too low, so the real gap may be much wider than r²SCAN's, as it was by 1.5 to 2 eV in our tests of three dioxides.", "With spin–orbit coupling a gap in r²SCAN is usually too narrow, so it needn't be nearer the real one than the gap without.", "r²SCAN can choose the wrong magnetic order, or give one to a crystal that really has none."], "caution": "Some of these results are doubtful; see the notes after them.", "structure": {"cell": {"a": 6.657, "b": 10.732, "c": 6.396, "beta": 104.7}, "sites": [["Ag", "4g", 0, 0.1522, 0], ["Pb", "4h", 0, 0.3292, 0.5], ["Np", "2c", 0, 0, 0.5], ["O", "4i", 0.2606, 0, 0.6885], ["O", "8j", 0.1102, 0.1581, 0.3309]], "relaxed_in": "r²SCAN", "starting_structure": "a calculated one from the Alexandria database"}, "values": {"electron_mass_mₑ": 5.4, "electron_masses_by_direction_mₑ": {"along b": 5.0, "along [10−1]": 5.0, "at 3° from [101]": 6.5}, "electron_density_of_states_mass_mₑ": 2.3, "effective_density_of_conduction_states_at_300_K_per_cm3": 9e+19, "conduction_bottom_at": "zone-boundary point k = (0, 0, 0.5)", "distance_to_the_next_conduction_band_of_its_spin_eV": 0.04, "distance_to_the_conduction_bottom_of_the_other_spin_eV": 0.16, "hole_mass_mₑ": "over 50", "hole_masses_by_direction_mₑ": {"at 7° from c": 38, "at 7° from the normal to the bc plane": "over 50", "along b": "over 50"}, "hole_density_of_states_mass_mₑ": 17, "effective_density_of_valence_states_at_300_K_per_cm3": 1.8e+21, "valence_top_at": "zone-boundary point k = (0.5, 0.5, 0)", "distance_to_the_next_valence_band_of_its_spin_eV": 0.22, "distance_to_the_valence_top_of_the_other_spin_eV": 0.27}, "ground_state": {"method": "r²SCAN", "program": "dft", "energy_above_hull_meV_per_atom": 80, "magnetic_order": "ferromagnetic", "kind_of_order_is_decided_in_this_method": false}, "notes_on_the_results": {"notes": ["Holes, whose edge lies at the zone-boundary point k = (0.5, 0.5, 0): 37.8 mₑ at 7° from c, 90 at 7° from the normal to the bc plane and 190 along b, with a harmonic mean of 70. Their density-of-states mass, that of one band with both spins which would hold as many carriers as all their valleys do, is 17.2 mₑ. At the edge's own wavevector, the next band of its spin lies 0.72 eV lower. Among the states within 0.1 eV of the edge, that vertical distance falls to about 0.22 eV. The other spin's edge lies about 0.27 eV lower.", "HSE06 puts the valence top at Γ, so the holes' masses may differ from these.", "The gap of these bands, 1.74 eV, is well under HSE06's, 2.95, so their edges may be other states than the real ones, or have other shapes.", "The remaining notes are on the crystal's structure and ground state.", "The magnetic order is undecided, since the lowest states are too close to rank with confidence.", "The gap depends on the order: in r²SCAN and on the same k-points, another state, with opposed spins and no net moment, has a gap that is 0.10 eV wider."], "on_the_method": {"known_error": "We have no test on magnets or on bands as narrow as its electrons' and holes', whose masses depend strongly on the functional, and whose real carriers often hop as small polarons."}}, "run_times": {"this_property": ["r²SCAN single point with band energies, 6 runs (11 atoms, 192 k-points, spin-polarised): from 31 s (bands at 320 k-points) to 77 s (bands at 304 k-points) on 16 vCPUs, summing to 4.7 min.", "BoltzTraP2, band interpolation and Boltzmann transport (11 atoms, 10 bands, 541 irreducible k-points): 8 s on 4 vCPUs (AMD EPYC).", "Together these used 75 vCPU-minutes."]}}